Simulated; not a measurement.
{"formula": "RbSb2Se4", "space_group": "P-1", "property": "effective masses", "method": {"name": "r²SCAN+rVV10 without spin–orbit coupling or phonons, as the bare bands' conductivity masses, averaged over each edge's carriers at 300 K", "program": "The DFT code and BoltzTraP2 26.3.1", "known_error": "In our tests against HSE06 with spin–orbit coupling, r²SCAN's mean masses were 8% off for the electrons of 12 semiconductors and 13% off for the holes of nine, which were mostly too light."}, "notes": ["A carrier's mass is the harmonic mean over directions.", "The distance to the next band is the least at one k-point, among the states within 0.1 eV of the edge.", "Coordinates of k are in the reciprocal axes of the conventional cell.", "The remaining notes are on the crystal's structure and ground state.", "The gap in r²SCAN+rVV10 is typically 20 to 30% too narrow, by our tests."], "values": {"electron_mass_mₑ": 0.61, "electron_masses_by_direction_mₑ": {"at 18° from a": 0.25, "at 8° from the normal to the ac plane": 1.9, "at 12° from c": 2.5}, "electron_density_of_states_mass_mₑ": 1.3, "effective_density_of_conduction_states_at_300_K_per_cm3": 3.9e+19, "conduction_bottom_at": "zone-boundary point k = (0.5, 0.5, 0)", "distance_to_the_next_conduction_band_eV": 0.14, "hole_mass_mₑ": 0.96, "hole_masses_by_direction_mₑ": {"at 16° from [110]": 0.64, "at 8° from [1−10]": 0.92, "at 6° from c": 2.0}, "hole_density_of_states_mass_mₑ": 1.5, "effective_density_of_valence_states_at_300_K_per_cm3": 4.6e+19, "valence_top_at": "near k = (−0.02, 0.04, 0.31)", "distance_to_the_next_valence_band_eV": 0.29}, "structure": {"cell": {"a": 6.486, "b": 7.04, "c": 9.636, "alpha": 80.87, "beta": 85.76, "gamma": 74.5}, "sites": [["Rb", "2i", 0.1759, 0.183, 0.0618], ["Sb", "2i", 0.1595, 0.1858, 0.5436], ["Sb", "2i", 0.439, 0.5999, 0.6678], ["Se", "2i", 0.0871, 0.4881, 0.7148], ["Se", "2i", 0.2182, 0.8527, 0.3847], ["Se", "2i", 0.3232, 0.9335, 0.771], ["Se", "2i", 0.3926, 0.5944, 0.0847]], "relaxed_in": "r²SCAN+rVV10", "starting_structure": "a calculated one from the Materials Project"}, "ground_state": {"method": "r²SCAN+rVV10", "program": "dft", "energy_above_hull_meV_per_atom": 0, "magnetic_order": "none"}, "run_times": {"this_property": ["r²SCAN+rVV10 single point with band energies, 5 runs (14 atoms, 24 k-points): from 15 s (bands at 71 k-points) to 55 s (bands at 282 k-points) on 16 vCPUs, summing to 2.6 min.", "r²SCAN+rVV10 single point with band energies (14 atoms, 24 k-points, bands at 1 k-point): 15 s on 4 vCPUs (AMD EPYC).", "BoltzTraP2, band interpolation and Boltzmann transport (14 atoms, 5 bands, 581 irreducible k-points): 5 s on 4 vCPUs (Intel Xeon).", "Together these used 44 vCPU-minutes."]}}